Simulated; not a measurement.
{"property": "how strain changes a point defect's energies", "host": "rock-salt TiC", "formula": "TiC", "defect": "F on a site of C", "symbol": "F_C", "method": "Plane-wave PAW DFT, in a supercell of 128 sites with 6×6×6 k-points, Methfessel–Paxton smearing of 0.2 eV and the defect's own symmetry, at 0 K and without vibrations, dispersion or spin–orbit coupling. It started on that site and was rattled and relaxed, and no other site was searched. PBEsol relaxed the atoms to 0.005 eV/Å without strain, and to 0.01 at each strain of the series. r²SCAN and RPBE each moved the atoms again, without strain. Each method has its own lattice and elastic constants, and its cutoff's middle is 510 eV in PBEsol, 570 eV in r²SCAN and 510 eV in RPBE. Each relaxed cell was searched for lower electronic states of that symmetry. A strained one starts from the unstrained structure and magnetic order, so another form may come lower under strain. Dipoles come from the stress less the perfect supercell's, averaged over the defect's own symmetry.", "known_error": "On about 4×4×4 k-points the main method (PBEsol, or RPBE in Fe, Co and Ni) missed 63 measured volumes of solutes and vacancies in elemental metals by just over 25% of their mean size on average, with every clear sign right, which narrowly fails a mark that was set beforehand. It was worst in iron and for both vacancies that were checked, whose contractions came out about twice the measured ones. No compound was checked. The series' departures from straight lines depend on the k-mesh, and are unsure.", "definitions": "Strain and stress are positive in tension. The conventional cell's a lies along x and its b in the plane of x and y, and tensors are listed as xx, yy, zz, yz, xz and xy. The elastic dipole is minus the formation energy's slope in the strain, with the atoms' chemical potentials fixed. The relaxation volume is that energy's slope in the pressure, where 1 Å³ is 6.24 meV/GPa. It's the crystal's change of volume at a fixed number of sites. An atom's listed neighbours are only its nearest, and may leave out bonds that are over about a tenth longer. Under biaxial strain the crystal is a film on the named plane with a free face, and under uniaxial stress a bar along the named direction with free sides, both by linear elasticity.", "notes": [], "host_crystal": {"space_group": "Fm-3m", "a_b_c_Å": {"PBEsol": [4.293, 4.293, 4.293], "r²SCAN": [4.328, 4.328, 4.328], "RPBE": [4.359, 4.359, 4.359]}, "volume_per_atom_Å3": {"PBEsol": 9.89, "r²SCAN": 10.13, "RPBE": 10.35}, "bulk_modulus_GPa": {"PBEsol": 268, "r²SCAN": 263, "RPBE": 239}, "elastic_constants_in_PBEsol_GPa": {"C11": 556, "C12": 124, "C44": 173}}, "structure_in_PBEsol": {"point_group_within_0.04_Å": "m-3m", "in_words": "One F has 6 Ti at 2.28 Å, and lies on a site of C, which in the perfect crystal has 6 neighbours at a mean 2.15 Å.", "nearest_atoms_Å": ["F 0.00 0.00 0.00", "Ti -2.28 0.00 0.00", "Ti 0.00 0.00 -2.28", "Ti 0.00 2.28 0.00", "Ti 0.00 -2.28 0.00", "Ti 0.00 0.00 2.28", "Ti 2.28 0.00 0.00"]}, "Bader_charges_and_volumes_in_PBEsol": "F -0.85 e and 9.8 Å³; the perfect host's C -1.66 e and 11.8 Å³; the perfect host's Ti +1.66 e and 8.0 Å³", "elastic_dipole_eV": {"PBEsol": [5.1, 5.1, 5.1, 0.0, 0.0, 0.0], "r²SCAN": [4.8, 4.8, 4.8, 0.0, 0.0, 0.0], "RPBE": [5.9, 5.9, 5.9, 0.0, 0.0, 0.0]}, "relaxation_volume_Å3": {"PBEsol": 3.1, "r²SCAN": 2.9, "RPBE": 3.9}, "slopes_of_the_formation_energy": {"meV_per_%_of_biaxial_strain": {"(0 0 1)": {"PBEsol": -79, "r²SCAN": -73, "RPBE": -89}}, "meV_per_%_of_strain_under_uniaxial_stress": {"[1 0 0]": {"PBEsol": -32, "r²SCAN": -29, "RPBE": -36}}}, "agreement_of_the_methods": "Each of the defect's volumes and slopes has 3 methods. Of the 3 that aren't close to zero, they agree on every sign, and their range is a median 18% of the largest size.", "series_in_PBEsol": {"hydrostatic_pressure": {"volume_change_%": [-1.5, 0.0, 1.5], "pressure_GPa": [4.15, 0.0, -3.89], "defect": {"change_in_formation_energy_meV": [75, 0, -78], "mean_distance_from_F_to_its_6_nearest_Ti_Å": [2.26, 2.277, 2.293]}}, "biaxial_strain_on_(0 0 1)": {"strain_%": [-2.0, -1.0, 0.0, 1.0, 2.0], "stress_GPa": [-14.01, -6.61, 0.0, 5.89, 11.15], "volume_change_per_unit_strain": 1.55, "defect": {"change_in_formation_energy_meV": [156, 79, 0, -80, -159], "mean_distance_from_F_to_its_6_nearest_Ti_Å": [2.244, 2.26, 2.277, 2.294, 2.311]}}, "uniaxial_stress_along_[1 0 0]": {"strain_%": [-1.0, 0.0, 1.0], "stress_GPa": [-5.38, 0.0, 4.83], "volume_change_per_unit_strain": 0.64, "defect": {"change_in_formation_energy_meV": [33, 0, -32], "mean_distance_from_F_to_its_6_nearest_Ti_Å": [2.27, 2.277, 2.284]}}}, "run_times": ["PBEsol relaxation, in the DFT code (128 atoms): 20 s on 32 vCPUs (AMD EPYC).", "PBEsol relaxation and search for lower states of the perfect supercell, in the DFT code (128 atoms): 121 s on 32 vCPUs (AMD EPYC).", "PBEsol relaxation and search for lower states, in the DFT code (128 atoms): 219 s on 32 vCPUs (AMD EPYC).", "PBEsol relaxations and searches for lower states under strain of the perfect supercell, in the DFT code, 3 runs (128 atoms): 368 to 2,316 s each on 32 vCPUs (Intel Xeon).", "PBEsol relaxations and searches for lower states under strain, in the DFT code, 3 runs (128 atoms): 816 to 4,916 s each on 32 vCPUs (Intel Xeon).", "r²SCAN relaxation and search for lower states of the perfect supercell, in the DFT code (128 atoms): 175 s on 32 vCPUs (Intel Xeon).", "r²SCAN relaxation and search for lower states, in the DFT code (128 atoms): 1,331 s on 32 vCPUs (Intel Xeon).", "RPBE relaxation and search for lower states of the perfect supercell, in the DFT code (128 atoms): 98 s on 32 vCPUs (Intel Xeon).", "RPBE relaxation and search for lower states, in the DFT code (128 atoms): 477 s on 32 vCPUs (Intel Xeon)."]}